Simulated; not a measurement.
{"formula": "TiZn6", "space_group": "R-3m", "property": "relaxed structure and formation energy", "method": {"name": "r²SCAN", "program": "dft", "known_error": "On alloys and other crystals with few anions or none in our tests, it missed measured formation enthalpies by 0.05 eV per atom and volumes by 1.5% on average. Its competing phases and elements may have used any of our builds. Put on one zero, their energies agreed within 0.13 meV per atom in nine of ten, but about one magnetic run in fifty ended in another state."}, "notes": ["A learned potential took the relaxation's first steps, and DFT finished it. No distortion of lower symmetry was looked for, except any that an order of spins or orbitals brings, so the crystal may be unstable against one.", "The hull is built from a list of measured and predicted phases of these elements, in the same method. Most of those were relaxed by a learned potential and then loosely by DFT, which in a few left the potential's cell as it was.", "In our tests the cohesive energies of 22 transition metals missed by 0.4 eV per atom on average, and a compound carries its elements' errors in proportion.", "The states at the Fermi level are averaged over about 0.1 eV.", "A label such as Zn1 counts that element's sites, in the structure's order.", "The formation energy is relative to ω-Ti (lower in r²SCAN than its usual form) and hcp Zn.", "Our list of phases has no other structure of this formula, so none was compared."], "values": {"formation_energy_eV_per_atom": -0.115, "energy_above_hull_meV_per_atom": 26, "cohesive_energy_eV_per_atom": 2.05, "band_gap_eV": 0.0, "states_at_fermi_level_per_eV_per_atom": 0.48, "unenhanced_sommerfeld_coefficient_mJ_per_K2_per_mol_of_atoms": 1.12, "density_g_per_cm3": 6.9, "volume_Å3_per_atom": 15.14, "magnetic_order": "none", "dimensions_of_bonding": 3, "is_polar": false, "nearest_neighbours_Å": {"Zn–Zn": 2.46, "Ti–Zn": 2.72}, "neighbours": {"Ti": "14 Zn (8 at 2.72 and 6 at 2.91 Å)", "Zn1": "10 Zn (1 at 2.60, 3 at 2.67 and 6 at 2.85 Å) and 1 Ti at 2.72 Å", "Zn2": "8 Zn at 2.46 to 2.84 Å and 3 Ti at 2.91 Å", "Zn3": "7 Zn (3 at 2.46, 1 at 2.84 and 3 at 2.85 Å) and 3 Ti at 2.72 Å"}, "lowest_mixture_of_other_formulas": [{"formula": "Ti5Zn39", "space_group": "C2/m", "share_of_atoms": 0.867, "formation_energy_eV_per_atom": -0.119, "structure_is_by_analogy": true}, {"formula": "TiZn2", "space_group": "P6_3/mmc", "share_of_atoms": 0.133, "formation_energy_eV_per_atom": -0.29, "structure_is_from": "the Materials Project"}], "energy_above_that_mixture_meV_per_atom": 26}, "structure": {"cell": {"a": 4.201, "c": 20.808}, "sites": [["Ti", "3a", 0, 0, 0], ["Zn", "6c", 0, 0, 0.1308], ["Zn", "6c", 0, 0, 0.2557], ["Zn", "6c", 0, 0, 0.3921]], "relaxed_in": "r²SCAN", "before_relaxation": {"source": "a calculated one from the Alexandria database", "space_group": "R-3m", "cell": {"a": 4.264, "c": 21.014}, "sites": [["Ti", "3a", 0, 0, 0], ["Zn", "6c", 0, 0, 0.1309], ["Zn", "6c", 0, 0, 0.2566], ["Zn", "6c", 0, 0, 0.3922]]}}, "notes_on_the_results": {"notes": ["The relaxed crystal is itself among the listed phases, one from Alexandria.", "No lower state came from starting with parallel or opposed spins."]}, "run_times": {"relaxation_and_ground_state": ["The learned potential PET-MAD, first guess at the structure, which DFT may not use (7 atoms): 13 s on 4 vCPUs (Intel Xeon).", "r²SCAN single point, 8 runs: from 5 s (7 atoms, 338 k-points, light settings) to 12 s (14 atoms, 169 k-points, spin-polarised, light settings) on 4 vCPUs (AMD EPYC), summing to 72 s.", "r²SCAN single point, 2 runs (14 atoms, 196 k-points, spin-polarised, light settings): 10 to 11 s each on 16 vCPUs (AMD EPYC).", "r²SCAN relaxation (7 atoms, 392 k-points, 6 steps): 14 s on 4 vCPUs (AMD EPYC).", "r²SCAN single point with band energies (7 atoms, 500 k-points, bands at 213 k-points): 12 s on 4 vCPUs (AMD EPYC).", "Together these used 13 vCPU-minutes."]}}